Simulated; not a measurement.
{"formula": "CeSc2Br6", "space_group": "C2/m", "property": "magnetic ground state among collinear orders", "method": {"name": "r²SCAN+rVV10", "program": "dft", "known_error": "On compounds of Ce, Yb and the actinides in our tests, it told rightly whether a magnet has a net moment or is an antiferromagnet in 29 of 41, and gave moments to 30 of 43 that have no magnetic order. Its competing phases and elements may have used any of our builds. Put on one zero, their energies agreed within 0.13 meV per atom in nine of ten, but about one magnetic run in fifty ended in another state."}, "notes": ["The moments are spins alone, and a site's is that within a sphere whose radius is about 0.4 of its atom's shortest bond.", "r²SCAN leaves the 4f electron of trivalent Ce at the Fermi level, which can make an insulator a metal. A partly filled 4f shell has several states in r²SCAN, and a calculation can end in one that is up to 0.1 eV per atom above the lowest.", "Beside the open 4f shell of trivalent Ce, Eu or Yb, the gap in r²SCAN+rVV10 usually opens at the 4f levels, and was 4 to 8 times too narrow in our tests on five oxides.", "The moment on Ce is the spin alone, without the orbital moment, which opposes the spin and is usually larger."], "caution": "Some of these results are doubtful; see the notes after them.", "values": {"magnetic_order": "antiferromagnetic", "kind_of_order_is_decided_in_this_method": true, "net_moment_μB_per_formula_unit": 0.0, "site_moments_μB": {"Ce": [1.46, -1.46], "Sc": [0.52, -0.52]}, "list_of_orders": [{"order": "the ground state's order (spins opposed in none of the Sc–Sc pairs at 3.81 Å, all at 4.23 Å, none at 6.12 Å, 2/3 at 7.21 Å and none at 7.26 Å)", "energy_meV_per_magnetic_atom": -3.0}, {"order": "spins opposed in none of the Sc–Sc pairs at 3.81 Å, all at 4.23 Å, none at 6.12 Å, none at 7.21 Å and all at 7.26 Å", "energy_meV_per_magnetic_atom": -1.7}, {"order": "spins opposed in none of the Sc–Sc pairs at 3.81 Å, none at 4.23 Å, none at 6.12 Å, 2/3 at 7.21 Å and all at 7.26 Å", "energy_meV_per_magnetic_atom": -1.4}, {"order": "parallel spins", "energy_meV_per_magnetic_atom": 0}, {"order": "spins opposed in all of the Sc–Sc pairs at 3.81 Å, half at 4.23 Å, none at 6.12 Å, 2/3 at 7.21 Å and none at 7.26 Å (1.1 μB on Ce and 0.3 μB on Sc)", "energy_meV_per_magnetic_atom": 40}]}, "structure": {"cell": {"a": 13.868, "b": 3.809, "c": 11.053, "beta": 118.25}, "sites": [["Ce", "2a", 0, 0, 0], ["Sc", "4i", 0.3463, 0, 0.6893], ["Br", "4i", 0.0006, 0, 0.2741], ["Br", "4i", 0.3162, 0, 0.4171], ["Br", "4i", 0.3105, 0, 0.9083]], "relaxed_in": "r²SCAN+rVV10", "starting_structure": "a calculated one from the Alexandria database"}, "ground_state": {"method": "r²SCAN+rVV10", "program": "dft", "energy_above_hull_meV_per_atom": 68}, "notes_on_the_results": {"notes": ["By their coarse meshes of k-points, the list's energies can be several meV off.", "Sc spins are parallel out to 3.81 Å, and opposed in all of the Sc–Sc pairs at 4.21 Å. Ce spins are parallel out to 3.81 Å, and opposed in all of the Ce–Ce pairs at 7.19 Å and in none at 7.62 Å. The spins form (100) layers 1.9 to 2.4 Å apart, three up and three down.", "This is the lowest state found from 22 collinear starts. The list's distances and energies, per Ce or Sc atom, are from rougher runs with fewer k-points, on the structure relaxed from parallel spins. With the two compared states relaxed and with the full k-points, this state lies 3.2 meV per Ce or Sc atom below parallel spins. The list leaves out further states, from +30 up."]}}